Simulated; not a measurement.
{"material": "V on AlP(110)", "family": "semiconductors under one contact", "design": {"semiconductor": "AlP", "face": "(110)", "contact": "V"}, "name": "V on AlP(110)", "semiconductor": "AlP", "semiconductor_face": "(110)", "contact": "V", "contact_structure": "bcc", "contact_space_group": "Im-3m", "spin": "none, so any magnetic order is left out", "terminating_element": null, "segregated_element": null, "method": "Periodic cells of alternating semiconductor and contact, each with two interfaces and its own orientation of the contact, which takes the strain. The learned potential PET-MAD chose each cell's endings and arrangement. Our DFT code then relaxed all but the semiconductor's middle in r²SCAN (PAW, 480 eV). A barrier joins r²SCAN's Fermi level to the bulk's HSE06 band edges through the electrostatic potential in that middle, with spin–orbit coupling in the valence edge. It and the interface energy are means of the cell's two interfaces. The interface energy is against the bulk semiconductor and the strained contact, whose strain energy is the learned potential's, at the chemical potentials given, which are in the middle of any range that is left free, and against the pure element for any added atoms. That with no reservoir has each cell at the potentials that favour it least, of those that the two crystals allow. A relaxation has settled once its forces are under 0.12 eV/Å and the next step promises under 0.03 eV, or once they are under 0.35 eV/Å and two steps have gained under 0.03 eV.", "check_against_measurements": {"summary": "The calculated electron barriers were compared with 84 published values, for cleanly laid metals and a few silicides on 16 semiconductors, and their difference between two semiconductors under one contact was 0.42 eV off (root mean square), or 0.38 eV without two partly finished cases. Diamond, SiC, GaN and ZnO were then set aside, as their barriers had been 0.6 to 1.2 eV off in separate checks of changing the contact, and on the other eleven it was 0.30 eV off, against 0.58 eV for predicting none, with barriers that were 0.16 eV too low on average, and nearly 0.4 eV on ZnS, ZnTe and CdTe. The difference between two contacts on one III–V crystal was worse than predicting none, and so was that between two nitrides or other such compounds on Si or Ge. On Ge, counting a later comparison, six of the seven contacts that were calculated under 0.35 eV measure 0.49 to 0.60. The ordered alloys, InAs, GaSb, AlSb, AlP, BP, BAs, BeTe, CdSe, the polar faces of CdS, compound contacts on any of these but Si and Ge, hole barriers, interface energies and the effect of changing the face are unchecked.", "properties": {"electron barrier": {"bar": "missed, with an error in a change of 0.42 eV, against a bar of 0.40 and 1.50 for predicting no change, once two partly finished cases are counted", "least_change_taken_as_resolved": "0.45 eV"}}, "failed": {"a barrier's change between two contacts on one III–V crystal": "an error in a change of 0.22 eV, against a bar of 0.40 and 0.17 for predicting no change", "a barrier's change between two nitrides or other such compounds on Si or Ge": "an error in a change of 0.36 eV, against a bar of 0.40 and 0.26 for predicting no change"}}, "notes": ["every interface is clean and at 0 K; the search lets the outer 3 to 4 Å of each crystal mix, which for a reactive metal can take up most or all of the contact, as that may be only 11 Å thick", "the search is short and can miss the lowest arrangement, and the barriers have no image lowering or band bending", "the k-mesh is shifted to leave out the zone's centre, so states at a band's very edge aren't sampled; a negative barrier means that the Fermi level lies in the band, and its size is rough", "VASP supplied the band edges' small steps from the k-mesh to the true extrema, and the spin–orbit shift"], "caution": "Some of these results are doubtful; see the notes after them.", "electron_barrier_eV": 0.53, "hole_barrier_eV": 1.73, "hse06_band_gap_eV": 2.26, "interface_energy_J_per_m2": 0.29, "interface_energy_with_no_reservoir_J_per_m2": 0.78, "values_are": "means over the cells", "cells_without_a_result": 0, "barrier_standard_error_eV": 0.12, "barrier_standard_error_is": "from these cells' scatter", "chemical_potentials_against_the_elements_eV": {"Al": -0.75, "P": -0.75, "V": 0.0}, "cells": [{"contact_face": "(110)", "contact_strains_percent": [5.9, 5.9], "area_angstrom2": 42.3, "formula": "Al24P28V41", "electron_barrier_eV": 0.24, "hole_barrier_eV": 2.02, "interface_energy_J_per_m2": 0.12, "k_mesh": [6, 4, 1], "largest_force_eV_per_angstrom": 0.104, "relaxation_settled": true, "thickest_mixed_layer_angstrom": 2.2, "contact_atoms": 41, "contact_atoms_over_3.6_angstrom_from_the_semiconductors": 19, "structure_from_the_learned_potential": {"lattice_angstrom": [[0.0, 5.472, 0.0], [-7.738, 0.0, 0.0], [-1.768, 1.859, 37.284]], "species": ["V", "V", "V", "V", "V", "V", "P", "P", "V", "V", "V", "V", "V", "V", "Al", "P", "P", "Al", "P", "P", "Al", "Al", "Al", "Al", "P", "P", "Al", "P", "Al", "P", "Al", "P", "Al", "P", "Al", "P", "Al", "P", "Al", "P", "Al", "P", "Al", "P", "Al", "P", "Al", "P", "Al", "P", "Al", "P", "Al", "P", "P", "P", "Al", "Al", "Al", "Al", "P", "P", "P", "V", "V", "V", "V", "V", "P", "V", "V", "V", "V", "V", "V", "V", "V", "V", "V", "V", "V", "V", "V", "V", "V", "V", "V", "V", "V", "V", "V", "V", "V"], "cartesian_positions_angstrom": [[-4.599, 1.166, -15.827], [-2.132, 2.262, -15.8], [-2.095, 4.963, -15.697], [-4.676, 3.941, -15.621], [-7.229, 3.057, -15.475], [-7.186, 0.369, -15.433], [-5.548, 2.059, -13.965], [-1.266, 1.32, -13.912], [-3.451, 0.363, -13.723], [-0.873, 4.238, -13.685], [-3.266, 3.142, -13.631], [-5.855, 4.828, -13.44], [-7.229, 1.267, -12.498], [-1.917, 5.538, -11.81], [-4.553, 1.806, -11.769], [-4.115, 4.441, -11.769], [-7.431, 4.329, -11.634], [-1.664, 2.809, -11.573], [-5.813, 1.431, -9.786], [-1.984, 1.389, -9.622], [-7.741, 5.503, -9.645], [-3.925, 5.421, -9.586], [-5.801, 2.748, -7.78], [-1.914, 2.749, -7.683], [-7.726, 4.113, -7.747], [-3.86, 4.073, -7.701], [-3.877, 0.008, -5.778], [-5.807, 1.374, -5.845], [0.012, -0.006, -5.786], [-1.926, 1.348, -5.8], [-1.935, 2.736, -3.869], [-3.869, 4.104, -3.869], [-5.804, 2.736, -3.869], [0.0, 4.104, -3.869], [0.0, 0.0, -1.935], [-1.935, 1.368, -1.935], [-3.869, 0.0, -1.935], [-5.804, 1.368, -1.935], [-5.804, 2.736, 0.0], [0.0, 4.104, 0.0], [-1.935, 2.736, 0.0], [-3.869, 4.104, 0.0], [-3.869, 0.0, 1.935], [-5.804, 1.368, 1.935], [0.0, 0.0, 1.935], [-1.935, 1.368, 1.935], [-1.935, 2.736, 3.869], [-3.869, 4.104, 3.869], [-5.804, 2.736, 3.869], [0.0, 4.104, 3.869], [-0.005, 0.008, 5.791], [-1.944, 1.364, 5.822], [-3.872, -0.011, 5.78], [-5.801, 1.364, 5.821], [-0.009, 4.059, 7.72], [-3.872, 4.129, 7.738], [-5.797, 2.733, 7.74], [-1.954, 2.73, 7.744], [-3.88, 0.214, 9.539], [-0.037, 5.299, 9.68], [-5.937, 1.444, 9.745], [-1.817, 1.488, 9.775], [-3.814, 3.992, 11.186], [-5.58, 5.28, 11.675], [-7.658, 1.444, 11.718], [-2.038, 2.83, 11.814], [-2.314, 0.209, 11.826], [-5.04, 2.173, 11.863], [-0.038, 4.207, 11.987], [-3.838, 4.031, 13.676], [-3.795, 1.265, 13.741], [-6.404, 3.148, 13.751], [-6.448, 0.414, 13.77], [-1.27, 4.947, 13.879], [-1.208, 2.164, 13.881], [-2.607, 0.383, 15.764], [-2.585, 3.133, 15.768], [-5.115, 2.224, 15.729], [-7.698, 1.296, 15.763], [-5.117, 4.933, 15.728], [-7.689, 4.02, 15.772], [-3.831, 1.295, 17.698], [-3.828, 4.032, 17.706], [-6.437, 3.112, 17.701], [-1.273, 2.208, 17.727], [-6.434, 0.377, 17.702], [-1.269, 4.946, 17.729], [-5.104, 2.185, 19.587], [-5.18, 4.966, 19.601], [-7.769, 4.036, 19.68], [-2.503, 3.111, 19.686], [-7.74, 1.27, 19.705], [-2.512, 0.389, 19.702]]}, "structure_relaxed_in_r2scan": {"lattice_angstrom": [[0.0, 5.472, 0.0], [-7.738, 0.0, 0.0], [-1.821, 1.927, 37.191]], "species": ["V", "V", "V", "V", "V", "V", "P", "P", "V", "V", "V", "V", "V", "V", "Al", "P", "P", "Al", "P", "P", "Al", "Al", "Al", "Al", "P", "P", "Al", "P", "Al", "P", "Al", "P", "Al", "P", "Al", "P", "Al", "P", "Al", "P", "Al", "P", "Al", "P", "Al", "P", "Al", "P", "Al", "P", "Al", "P", "Al", "P", "P", "P", "Al", "Al", "Al", "Al", "P", "P", "P", "V", "V", "V", "V", "V", "P", "V", "V", "V", "V", "V", "V", "V", "V", "V", "V", "V", "V", "V", "V", "V", "V", "V", "V", "V", "V", "V", "V", "V", "V"], "cartesian_positions_angstrom": [[-4.601, 1.148, -15.842], [-2.102, 2.25, -15.839], [-2.097, 4.961, -15.694], [-4.637, 3.928, -15.618], [-7.195, 3.068, -15.478], [-7.186, 0.343, -15.411], [-5.553, 2.029, -13.949], [-1.244, 1.345, -13.902], [-3.44, 0.364, -13.71], [-0.872, 4.252, -13.695], [-3.247, 3.131, -13.611], [-5.846, 4.806, -13.484], [-7.229, 1.272, -12.426], [-1.934, 5.589, -11.799], [-4.538, 1.826, -11.763], [-4.116, 4.415, -11.763], [-7.42, 4.286, -11.668], [-1.715, 2.898, -11.476], [-5.826, 1.411, -9.809], [-2.018, 1.377, -9.593], [-7.784, 5.484, -9.708], [-3.932, 5.396, -9.613], [-5.818, 2.741, -7.812], [-1.917, 2.746, -7.698], [-7.739, 4.124, -7.759], [-3.872, 4.065, -7.704], [-3.883, 0.01, -5.799], [-5.813, 1.384, -5.844], [0.009, -0.004, -5.806], [-1.931, 1.358, -5.791], [-1.935, 2.736, -3.869], [-3.869, 4.104, -3.869], [-5.804, 2.736, -3.869], [0.0, 4.104, -3.869], [0.0, 0.0, -1.935], [-1.935, 1.368, -1.935], [-3.869, 0.0, -1.935], [-5.804, 1.368, -1.935], [-5.804, 2.736, 0.0], [0.0, 4.104, 0.0], [-1.935, 2.736, 0.0], [-3.869, 4.104, 0.0], [-3.869, 0.0, 1.935], [-5.804, 1.368, 1.935], [0.0, 0.0, 1.935], [-1.935, 1.368, 1.935], [-1.935, 2.736, 3.869], [-3.869, 4.104, 3.869], [-5.804, 2.736, 3.869], [0.0, 4.104, 3.869], [0.003, 0.018, 5.81], [-1.939, 1.375, 5.826], [-3.861, -0.011, 5.8], [-5.789, 1.375, 5.819], [0.006, 4.062, 7.719], [-3.847, 4.145, 7.764], [-5.776, 2.74, 7.762], [-1.936, 2.728, 7.782], [-3.834, 0.253, 9.578], [-0.028, 5.28, 9.691], [-5.919, 1.432, 9.729], [-1.752, 1.484, 9.811], [-3.804, 3.957, 11.16], [-5.556, 5.278, 11.639], [-7.643, 1.438, 11.711], [-2.03, 2.825, 11.869], [-2.314, 0.187, 11.857], [-5.035, 2.147, 11.87], [-0.015, 4.227, 11.993], [-3.855, 4.031, 13.662], [-3.799, 1.257, 13.72], [-6.409, 3.119, 13.749], [-6.429, 0.38, 13.75], [-1.25, 4.924, 13.907], [-1.212, 2.141, 13.912], [-2.65, 0.394, 15.732], [-2.62, 3.16, 15.736], [-5.109, 2.213, 15.679], [-7.675, 1.29, 15.742], [-5.108, 4.919, 15.7], [-7.67, 3.996, 15.754], [-3.84, 1.302, 17.66], [-3.829, 4.041, 17.666], [-6.472, 3.113, 17.646], [-1.314, 2.224, 17.674], [-6.461, 0.38, 17.639], [-1.283, 4.961, 17.69], [-5.153, 2.205, 19.524], [-5.24, 5.005, 19.527], [-7.82, 4.084, 19.631], [-2.503, 3.119, 19.631], [-7.772, 1.314, 19.642], [-2.528, 0.407, 19.658]]}}, {"contact_face": "(100)", "contact_strains_percent": [5.9, -0.1], "area_angstrom2": 84.7, "formula": "Al48P55V82", "electron_barrier_eV": 0.59, "hole_barrier_eV": 1.67, "interface_energy_J_per_m2": 0.3, "depth_of_the_deepest_atom_whose_bonding_differs_from_the_bulks_angstrom": 3.7, "k_mesh": [4, 2, 1], "largest_force_eV_per_angstrom": 0.077, "relaxation_settled": true, "thickest_mixed_layer_angstrom": 1.9, "contact_atoms": 82, "contact_atoms_over_3.6_angstrom_from_the_semiconductors": 46, "structure_from_the_learned_potential": {"lattice_angstrom": [[3.869, 5.472, 0.0], [-11.608, 5.472, 0.0], [-4.173, 0.687, 37.446]], "species": ["V", "V", "V", "V", "V", "V", "V", "V", "V", "V", "V", "V", "V", "V", "V", "V", "V", "V", "P", "P", "V", "V", "V", "V", "V", "V", "V", "P", "P", "V", "V", "V", "P", "Al", "Al", "P", "P", "Al", "Al", "P", "Al", "Al", "Al", "Al", "P", "P", "P", "Al", "P", "Al", "P", "Al", "P", "Al", "P", "Al", "P", "Al", "P", "Al", "P", "Al", "P", "Al", "P", "Al", "P", "Al", "P", "Al", "P", "Al", "P", "Al", "P", "Al", "P", "Al", "P", "Al", "P", "Al", "P", "Al", "P", "Al", "P", "Al", "P", "Al", "P", "Al", "P", "Al", "P", "Al", "P", "Al", "P", "Al", "P", "Al", "P", "P", "P", "P", "P", "Al", "Al", "Al", "Al", "Al", "P", "Al", "P", "P", "Al", "P", "Al", "P", "Al", "Al", "Al", "P", "P", "Al", "P", "P", "P", "P", "P", "V", "V", "V", "V", "V", "V", "V", "V", "V", "V", "V", "V", "V", "V", "V", "V", "V", "V", "V", "V", "V", "V", "V", "V", "V", "V", "V", "V", "V", "V", "V", "V", "V", "V", "V", "V", "V", "V", "V", "V", "V", "V", "V", "V", "V", "V", "V", "V", "V", "V", "V", "V", "V", "V"], "cartesian_positions_angstrom": [[-7.415, 7.512, -14.659], [-7.002, 10.547, -14.642], [-7.86, 4.46, -14.6], [-4.859, 3.847, -14.534], [-1.852, 3.214, -14.537], [1.132, 2.631, -14.595], [-4.374, 6.922, -14.522], [1.616, 5.679, -14.544], [-1.378, 6.328, -14.491], [-3.023, 5.108, -13.21], [-6.127, 5.649, -13.185], [-8.687, 9.314, -13.256], [-9.184, 6.409, -13.229], [-0.11, 4.396, -13.199], [-5.658, 8.617, -13.123], [-0.566, 1.372, -13.088], [0.218, 7.443, -12.991], [-2.738, 8.18, -12.695], [-4.655, 4.027, -12.022], [-8.027, 4.763, -12.086], [-6.741, 10.444, -11.788], [-7.268, 7.44, -11.665], [-2.055, 3.09, -11.574], [-4.526, 6.543, -11.543], [1.614, 5.598, -11.515], [-1.525, 5.98, -11.441], [1.263, 2.462, -11.558], [-0.137, 4.133, -10.868], [-8.524, 9.269, -10.886], [-4.873, 8.807, -10.386], [-6.365, 4.653, -10.378], [-4.418, 2.426, -10.274], [-2.847, 7.636, -10.283], [-3.388, 4.836, -9.977], [-8.9, 6.094, -9.985], [-6.072, 6.87, -9.663], [-2.073, 1.638, -9.619], [-0.02, 0.261, -9.536], [-0.153, 5.704, -9.115], [-7.703, 4.188, -8.018], [-9.601, 8.066, -7.925], [-1.908, 8.203, -7.852], [-5.833, 8.291, -7.722], [-1.899, 2.786, -7.565], [-3.82, 4.136, -7.742], [-7.773, 9.649, -7.698], [0.096, 4.029, -7.546], [-7.76, 5.454, -5.896], [-5.809, 6.85, -5.845], [-3.871, 5.504, -5.796], [-1.931, 6.862, -5.866], [0.015, 0.009, -5.756], [-9.662, 6.845, -5.85], [0.008, 5.49, -5.728], [-1.925, 1.342, -5.741], [-5.804, 8.208, -3.869], [-7.738, 4.104, -3.869], [-5.804, 2.736, -3.869], [-3.869, 4.104, -3.869], [1.935, 2.736, -3.869], [-7.738, 9.576, -3.869], [-1.935, 2.736, -3.869], [0.0, 4.104, -3.869], [-7.738, 5.472, -1.935], [-5.804, 6.84, -1.935], [-3.869, 5.472, -1.935], [-1.935, 6.84, -1.935], [0.0, 0.0, -1.935], [-9.673, 6.84, -1.935], [0.0, 5.472, -1.935], [-1.935, 1.368, -1.935], [-5.804, 8.208, 0.0], [-7.738, 4.104, 0.0], [-5.804, 2.736, 0.0], [-3.869, 4.104, 0.0], [1.935, 2.736, 0.0], [-7.738, 9.576, 0.0], [-1.935, 2.736, 0.0], [0.0, 4.104, 0.0], [-7.738, 5.472, 1.935], [-5.804, 6.84, 1.935], [-3.869, 5.472, 1.935], [-1.935, 6.84, 1.935], [0.0, 0.0, 1.935], [-9.673, 6.84, 1.935], [0.0, 5.472, 1.935], [-1.935, 1.368, 1.935], [-5.804, 8.208, 3.869], [-7.738, 4.104, 3.869], [-5.804, 2.736, 3.869], [-3.869, 4.104, 3.869], [1.935, 2.736, 3.869], [-7.738, 9.576, 3.869], [-1.935, 2.736, 3.869], [0.0, 4.104, 3.869], [-7.746, 5.458, 5.824], [-5.817, 6.844, 5.826], [-3.876, 5.494, 5.762], [-1.928, 6.829, 5.778], [-0.01, -0.027, 5.823], [-9.686, 6.814, 5.796], [0.009, 5.463, 5.809], [-1.928, 1.359, 5.798], [-3.859, 4.106, 7.676], [0.021, 4.103, 7.778], [-7.78, 9.543, 7.786], [-7.754, 4.098, 7.797], [-1.934, 8.24, 7.654], [-1.914, 2.739, 7.704], [-5.833, 8.205, 7.769], [-9.692, 8.145, 7.736], [-3.883, 5.596, 9.491], [-1.905, 6.823, 9.541], [0.048, 5.492, 9.707], [-1.898, 1.393, 9.66], [-9.72, 6.743, 9.665], [-7.781, 10.846, 9.769], [-5.855, 6.844, 9.725], [-7.754, 5.42, 9.792], [-3.854, 4.152, 11.325], [-1.967, 8.302, 11.314], [-1.781, 2.967, 11.418], [-9.736, 8.216, 11.483], [-7.783, 4.059, 11.784], [0.109, 4.302, 11.78], [-5.891, 8.016, 11.804], [-7.789, 9.515, 11.804], [-4.554, 5.185, 13.17], [-1.812, 1.428, 13.194], [-9.96, 6.526, 13.202], [-1.184, 7.342, 13.286], [-5.244, 9.848, 13.858], [-8.15, 7.949, 13.833], [0.059, 2.757, 13.842], [3.59, 5.293, 13.914], [0.271, 5.604, 13.931], [-6.353, 3.83, 14.009], [-3.221, 3.23, 13.983], [-5.686, 6.926, 14.259], [-2.81, 6.197, 14.385], [1.771, 3.979, 15.395], [-7.382, 5.73, 15.502], [-1.348, 4.445, 15.495], [-6.856, 8.887, 15.543], [-3.973, 8.126, 15.603], [-10.247, 6.467, 15.543], [-1.749, 1.511, 15.556], [-4.447, 5.001, 15.66], [-0.932, 7.515, 15.648], [0.024, 2.741, 16.888], [-8.573, 7.63, 16.916], [-9.037, 4.564, 16.958], [0.411, 5.704, 16.942], [3.424, 5.191, 16.934], [-6.106, 3.874, 17.027], [-3.039, 3.274, 16.989], [-5.628, 6.927, 17.062], [-2.62, 6.298, 17.088], [-1.714, 1.485, 18.424], [1.738, 3.932, 18.4], [-10.306, 6.382, 18.428], [-0.867, 7.554, 18.508], [-1.278, 4.504, 18.449], [-3.906, 8.178, 18.543], [-4.333, 5.104, 18.54], [-6.886, 8.813, 18.48], [-7.335, 5.756, 18.494], [-3.011, 3.304, 19.914], [0.439, 5.739, 19.896], [0.026, 2.714, 19.868], [-6.044, 3.923, 19.974], [-2.588, 6.356, 19.955], [-9.038, 4.543, 19.955], [-5.606, 6.982, 19.983], [3.452, 5.14, 19.901], [-8.58, 7.598, 19.933], [-4.299, 5.143, 21.412], [-0.878, 7.576, 21.402], [-1.286, 4.536, 21.344], [-7.298, 5.772, 21.409], [-3.888, 8.187, 21.481], [-10.295, 6.365, 21.367], [-6.872, 8.813, 21.481], [-1.713, 1.498, 21.322], [1.745, 3.929, 21.367]]}, "structure_relaxed_in_r2scan": {"lattice_angstrom": [[3.869, 5.472, 0.0], [-11.608, 5.472, 0.0], [-4.057, 0.684, 37.325]], "species": ["V", "V", "V", "V", "V", "V", "V", "V", "V", "V", "V", "V", "V", "V", "V", "V", "V", "V", "P", "P", "V", "V", "V", "V", "V", "V", "V", "P", "P", "V", "V", "V", "P", "Al", "Al", "P", "P", "Al", "Al", "P", "Al", "Al", "Al", "Al", "P", "P", "P", "Al", "P", "Al", "P", "Al", "P", "Al", "P", "Al", "P", "Al", "P", "Al", "P", "Al", "P", "Al", "P", "Al", "P", "Al", "P", "Al", "P", "Al", "P", "Al", "P", "Al", "P", "Al", "P", "Al", "P", "Al", "P", "Al", "P", "Al", "P", "Al", "P", "Al", "P", "Al", "P", "Al", "P", "Al", "P", "Al", "P", "Al", "P", "Al", "P", "P", "P", "P", "P", "Al", "Al", "Al", "Al", "Al", "P", "Al", "P", "P", "Al", "P", "Al", "P", "Al", "Al", "Al", "P", "P", "Al", "P", "P", "P", "P", "P", "V", "V", "V", "V", "V", "V", "V", "V", "V", "V", "V", "V", "V", "V", "V", "V", "V", "V", "V", "V", "V", "V", "V", "V", "V", "V", "V", "V", "V", "V", "V", "V", "V", "V", "V", "V", "V", "V", "V", "V", "V", "V", "V", "V", "V", "V", "V", "V", "V", "V", "V", "V", "V", "V"], "cartesian_positions_angstrom": [[-7.425, 7.552, -14.707], [-7.022, 10.607, -14.672], [-7.871, 4.486, -14.605], [-4.89, 3.866, -14.494], [-1.892, 3.244, -14.502], [1.092, 2.667, -14.611], [-4.39, 6.957, -14.512], [1.59, 5.726, -14.548], [-1.421, 6.356, -14.481], [-3.039, 5.133, -13.164], [-6.111, 5.672, -13.188], [-8.68, 9.346, -13.314], [-9.175, 6.434, -13.258], [-0.123, 4.414, -13.229], [-5.655, 8.635, -13.144], [-0.586, 1.394, -13.113], [0.181, 7.425, -12.962], [-2.741, 8.201, -12.689], [-4.662, 4.05, -11.991], [-8.023, 4.785, -12.116], [-6.723, 10.451, -11.848], [-7.242, 7.426, -11.701], [-2.068, 3.051, -11.596], [-4.521, 6.565, -11.539], [1.633, 5.591, -11.543], [-1.518, 5.992, -11.471], [1.258, 2.508, -11.711], [-0.154, 4.122, -10.899], [-8.499, 9.241, -10.937], [-4.844, 8.873, -10.378], [-6.39, 4.686, -10.393], [-4.422, 2.452, -10.218], [-2.849, 7.648, -10.273], [-3.302, 4.871, -9.966], [-9.007, 6.222, -10.016], [-6.076, 6.915, -9.669], [-2.072, 1.606, -9.623], [-0.018, 0.217, -9.587], [-0.182, 5.683, -9.124], [-7.671, 4.158, -8.004], [-9.575, 8.04, -7.89], [-1.905, 8.16, -7.859], [-5.818, 8.288, -7.719], [-1.884, 2.773, -7.58], [-3.808, 4.109, -7.778], [-7.764, 9.641, -7.714], [0.112, 4.005, -7.561], [-7.749, 5.442, -5.909], [-5.809, 6.85, -5.831], [-3.874, 5.495, -5.817], [-1.926, 6.849, -5.848], [0.022, 0.001, -5.772], [-9.652, 6.834, -5.809], [0.009, 5.472, -5.744], [-1.926, 1.336, -5.744], [-5.804, 8.208, -3.869], [-7.738, 4.104, -3.869], [-5.804, 2.736, -3.869], [-3.869, 4.104, -3.869], [1.935, 2.736, -3.869], [-7.738, 9.576, -3.869], [-1.935, 2.736, -3.869], [0.0, 4.104, -3.869], [-7.738, 5.472, -1.935], [-5.804, 6.84, -1.935], [-3.869, 5.472, -1.935], [-1.935, 6.84, -1.935], [0.0, 0.0, -1.935], [-9.673, 6.84, -1.935], [0.0, 5.472, -1.935], [-1.935, 1.368, -1.935], [-5.804, 8.208, 0.0], [-7.738, 4.104, 0.0], [-5.804, 2.736, 0.0], [-3.869, 4.104, 0.0], [1.935, 2.736, 0.0], [-7.738, 9.576, 0.0], [-1.935, 2.736, 0.0], [0.0, 4.104, 0.0], [-7.738, 5.472, 1.935], [-5.804, 6.84, 1.935], [-3.869, 5.472, 1.935], [-1.935, 6.84, 1.935], [0.0, 0.0, 1.935], [-9.673, 6.84, 1.935], [0.0, 5.472, 1.935], [-1.935, 1.368, 1.935], [-5.804, 8.208, 3.869], [-7.738, 4.104, 3.869], [-5.804, 2.736, 3.869], [-3.869, 4.104, 3.869], [1.935, 2.736, 3.869], [-7.738, 9.576, 3.869], [-1.935, 2.736, 3.869], [0.0, 4.104, 3.869], [-7.747, 5.455, 5.838], [-5.82, 6.85, 5.827], [-3.881, 5.489, 5.782], [-1.933, 6.835, 5.782], [-0.01, -0.027, 5.833], [-9.685, 6.819, 5.798], [0.005, 5.465, 5.819], [-1.93, 1.364, 5.8], [-3.867, 4.108, 7.698], [0.016, 4.107, 7.779], [-7.779, 9.548, 7.791], [-7.764, 4.105, 7.81], [-1.946, 8.238, 7.676], [-1.921, 2.743, 7.718], [-5.834, 8.198, 7.793], [-9.694, 8.152, 7.746], [-3.89, 5.578, 9.541], [-1.914, 6.822, 9.555], [0.04, 5.489, 9.724], [-1.91, 1.4, 9.665], [-9.726, 6.759, 9.669], [-7.785, 10.856, 9.784], [-5.86, 6.84, 9.743], [-7.762, 5.425, 9.822], [-3.886, 4.135, 11.393], [-1.999, 8.295, 11.344], [-1.814, 2.935, 11.462], [-9.773, 8.229, 11.5], [-7.82, 4.042, 11.793], [0.061, 4.294, 11.781], [-5.9, 8.019, 11.834], [-7.818, 9.51, 11.778], [-4.637, 5.181, 13.21], [-1.821, 1.395, 13.224], [-9.962, 6.533, 13.196], [-1.231, 7.28, 13.302], [-5.127, 9.93, 13.946], [-8.134, 7.97, 13.837], [0.068, 2.772, 13.891], [3.615, 5.252, 13.94], [0.229, 5.539, 13.972], [-6.414, 3.795, 14.071], [-3.282, 3.177, 14.023], [-5.738, 6.953, 14.292], [-2.866, 6.182, 14.448], [1.756, 3.973, 15.387], [-7.384, 5.724, 15.561], [-1.362, 4.442, 15.512], [-6.855, 8.912, 15.553], [-4.0, 8.137, 15.662], [-10.234, 6.49, 15.548], [-1.757, 1.51, 15.585], [-4.471, 4.977, 15.695], [-0.958, 7.506, 15.679], [0.003, 2.741, 16.897], [-8.593, 7.64, 16.902], [-9.055, 4.593, 16.971], [0.418, 5.698, 16.921], [3.41, 5.181, 16.913], [-6.082, 3.884, 17.059], [-3.024, 3.261, 16.997], [-5.64, 6.933, 17.071], [-2.625, 6.289, 17.09], [-1.726, 1.48, 18.37], [1.729, 3.918, 18.338], [-10.314, 6.37, 18.391], [-0.845, 7.572, 18.484], [-1.252, 4.518, 18.404], [-3.89, 8.199, 18.546], [-4.302, 5.121, 18.525], [-6.894, 8.802, 18.421], [-7.328, 5.762, 18.507], [-2.976, 3.331, 19.855], [0.476, 5.759, 19.815], [0.053, 2.721, 19.782], [-5.979, 3.969, 19.946], [-2.53, 6.393, 19.892], [-9.013, 4.559, 19.919], [-5.568, 7.012, 19.944], [3.468, 5.121, 19.812], [-8.564, 7.595, 19.881], [-4.224, 5.199, 21.331], [-0.823, 7.62, 21.316], [-1.217, 4.571, 21.233], [-7.238, 5.808, 21.338], [-3.816, 8.245, 21.408], [-10.24, 6.38, 21.267], [-6.815, 8.844, 21.381], [-1.652, 1.527, 21.199], [1.814, 3.963, 21.24]]}}, {"contact_face": "(100)", "contact_strains_percent": [5.9, -0.1], "area_angstrom2": 84.7, "formula": "Al51P58V81", "electron_barrier_eV": 0.83, "hole_barrier_eV": 1.43, "interface_energy_J_per_m2": 0.31, "rough_electron_barriers_at_the_semiconductors_upper_and_lower_faces_from_the_field_in_its_middle_eV": [0.92, 0.73], "depth_of_the_deepest_atom_whose_bonding_differs_from_the_bulks_angstrom": 3.7, "k_mesh": [4, 4, 1], "largest_force_eV_per_angstrom": 0.107, "relaxation_settled": true, "thickest_mixed_layer_angstrom": 0.0, "contact_atoms": 81, "contact_atoms_over_3.6_angstrom_from_the_semiconductors": 45, "structure_from_the_learned_potential": {"lattice_angstrom": [[7.738, 5.472, 0.0], [-7.738, 5.472, 0.0], [-3.976, 0.433, 38.657]], "species": ["V", "V", "V", "V", "V", "V", "V", "V", "V", "V", "V", "V", "V", "V", "V", "V", "V", "V", "V", "V", "V", "V", "V", "V", "V", "V", "V", "P", "P", "P", "P", "P", "P", "Al", "Al", "Al", "Al", "Al", "P", "Al", "Al", "P", "P", "P", "P", "P", "P", "Al", "P", "Al", "Al", "Al", "Al", "Al", "Al", "Al", "P", "P", "P", "P", "Al", "P", "Al", "P", "Al", "P", "Al", "P", "Al", "P", "Al", "P", "Al", "P", "Al", "P", "Al", "P", "Al", "P", "Al", "P", "Al", "P", "Al", "P", "Al", "P", "Al", "P", "Al", "P", "Al", "P", "Al", "P", "Al", "P", "Al", "P", "Al", "P", "Al", "P", "Al", "P", "Al", "P", "Al", "P", "Al", "P", "Al", "P", "Al", "P", "P", "P", "P", "P", "Al", "Al", "Al", "Al", "Al", "Al", "Al", "Al", "P", "P", "P", "P", "P", "P", "P", "P", "V", "V", "V", "V", "V", "V", "V", "V", "V", "V", "V", "V", "V", "V", "V", "V", "V", "V", "V", "V", "V", "V", "V", "V", "V", "V", "V", "V", "V", "V", "V", "V", "V", "V", "V", "V", "V", "V", "V", "V", "V", "V", "V", "V", "V", "V", "V", "V", "V", "V", "V", "V", "V", "V"], "cartesian_positions_angstrom": [[-5.116, 5.784, -18.079], [-2.512, 3.94, -18.072], [0.062, 2.134, -18.05], [-0.777, 6.395, -18.016], [-3.387, 8.238, -18.004], [0.934, 8.823, -17.983], [6.075, 5.179, -17.974], [3.499, 6.999, -17.967], [1.783, 4.573, -17.971], [-2.935, 6.127, -16.67], [2.216, 2.466, -16.556], [-1.244, 8.532, -16.532], [-2.107, 1.813, -16.541], [-4.662, 3.629, -16.53], [-7.272, 5.463, -16.521], [-0.332, 4.29, -16.522], [3.924, 4.885, -16.494], [1.371, 6.716, -16.459], [-2.47, 3.96, -15.325], [-5.093, 5.849, -15.289], [0.036, 2.1, -15.229], [0.983, 8.76, -15.062], [-0.818, 6.468, -15.062], [1.874, 4.568, -15.024], [6.014, 5.225, -14.997], [-3.427, 8.197, -14.962], [3.538, 6.997, -14.904], [-2.977, 5.956, -14.225], [-1.206, 8.586, -14.069], [2.012, 2.285, -13.959], [-1.983, 2.009, -13.926], [3.94, 4.864, -13.911], [1.322, 6.67, -13.891], [-0.372, 4.289, -13.728], [-4.507, 4.006, -13.695], [-7.123, 5.42, -13.638], [-1.782, 8.5, -11.678], [1.786, 8.058, -11.638], [3.917, 4.216, -11.651], [1.995, 2.826, -11.596], [-1.978, 2.595, -11.544], [0.176, 9.808, -11.488], [-0.067, 3.967, -11.446], [-3.951, 3.848, -11.431], [-1.935, 6.897, -9.855], [-5.733, 6.899, -9.678], [1.871, 6.764, -9.672], [-3.865, 5.483, -9.71], [5.824, 6.772, -9.596], [3.863, 5.493, -9.648], [-0.071, 5.464, -9.637], [0.089, 11.015, -9.516], [-1.935, 8.197, -7.805], [1.95, 8.204, -7.756], [-1.943, 2.743, -7.714], [1.95, 2.77, -7.723], [-3.859, 4.126, -7.758], [3.883, 4.11, -7.736], [-0.015, 4.103, -7.714], [0.015, 9.551, -7.694], [-3.868, 5.474, -5.803], [1.947, 6.839, -5.817], [0.003, 0.003, -5.781], [-1.937, 6.85, -5.84], [-0.002, 5.484, -5.792], [-1.931, 1.366, -5.797], [3.879, 5.474, -5.793], [1.935, 1.371, -5.813], [-1.935, 8.208, -3.869], [-3.869, 4.104, -3.869], [1.935, 2.736, -3.869], [0.0, 9.576, -3.869], [1.935, 8.208, -3.869], [0.0, 4.104, -3.869], [-1.935, 2.736, -3.869], [3.869, 4.104, -3.869], [-7.738, 5.472, -1.935], [-1.935, 6.84, -1.935], [3.869, 5.472, -1.935], [1.935, 1.368, -1.935], [-3.869, 5.472, -1.935], [1.935, 6.84, -1.935], [0.0, 5.472, -1.935], [-1.935, 1.368, -1.935], [1.935, 2.736, 0.0], [0.0, 9.576, 0.0], [-1.935, 2.736, 0.0], [3.869, 4.104, 0.0], [-1.935, 8.208, 0.0], [-3.869, 4.104, 0.0], [1.935, 8.208, 0.0], [0.0, 4.104, 0.0], [3.869, 5.472, 1.935], [1.935, 1.368, 1.935], [0.0, 5.472, 1.935], [-1.935, 1.368, 1.935], [-7.738, 5.472, 1.935], [-1.935, 6.84, 1.935], [-3.869, 5.472, 1.935], [1.935, 6.84, 1.935], [-1.935, 2.736, 3.869], [3.869, 4.104, 3.869], [1.935, 8.208, 3.869], [0.0, 4.104, 3.869], [1.935, 2.736, 3.869], [0.0, 9.576, 3.869], [-1.935, 8.208, 3.869], [-3.869, 4.104, 3.869], [0.021, 5.465, 5.864], [-1.911, 1.433, 5.843], [-3.871, 5.432, 5.793], [1.925, 6.885, 5.824], [3.886, 5.548, 5.74], [-5.825, 6.798, 5.776], [-0.034, -0.035, 5.8], [-1.95, 6.836, 5.899], [3.855, 4.23, 7.678], [-0.023, 9.494, 7.736], [-3.798, 4.073, 7.738], [0.175, 4.137, 7.891], [-1.755, 2.685, 7.957], [1.992, 8.127, 7.907], [-2.054, 8.207, 7.892], [2.119, 2.623, 7.77], [2.628, 5.705, 9.116], [-4.241, 6.076, 8.993], [7.023, 5.856, 9.118], [0.01, 4.98, 10.2], [1.653, 7.631, 10.704], [-2.578, 7.116, 10.514], [-1.693, 2.918, 10.781], [2.392, 3.451, 10.788], [4.279, 5.882, 10.865], [0.829, 0.969, 10.868], [-0.961, 9.522, 10.908], [-4.4, 4.615, 10.933], [-0.493, 7.342, 11.661], [2.102, 5.544, 11.782], [4.627, 3.696, 11.731], [-4.748, 6.783, 11.754], [3.817, 7.994, 11.784], [-2.224, 5.006, 11.759], [6.38, 6.173, 11.858], [1.206, 9.767, 11.828], [0.394, 3.025, 11.919], [-0.068, 5.257, 13.192], [1.644, 7.666, 13.281], [-2.634, 7.073, 13.232], [4.219, 5.86, 13.325], [2.534, 3.414, 13.299], [-1.793, 2.842, 13.323], [-0.946, 9.479, 13.339], [0.801, 0.966, 13.362], [-4.356, 4.654, 13.35], [-0.495, 7.358, 14.7], [2.071, 5.562, 14.728], [4.662, 3.717, 14.732], [-2.194, 4.97, 14.725], [3.807, 7.991, 14.758], [1.22, 9.802, 14.762], [-4.774, 6.773, 14.748], [6.377, 6.166, 14.779], [0.369, 3.141, 14.774], [4.237, 5.87, 16.236], [-1.781, 2.841, 16.242], [-0.06, 5.277, 16.214], [-0.926, 9.507, 16.233], [0.806, 1.008, 16.252], [2.534, 3.442, 16.238], [1.658, 7.692, 16.226], [-4.351, 4.657, 16.238], [-2.633, 7.086, 16.223], [4.675, 3.751, 17.712], [6.389, 6.19, 17.693], [0.38, 3.168, 17.692], [-0.488, 7.397, 17.697], [1.236, 9.83, 17.692], [-4.769, 6.802, 17.702], [2.092, 5.582, 17.7], [3.816, 8.014, 17.7], [-2.196, 4.986, 17.706], [-2.622, 7.118, 19.19], [-0.913, 9.532, 19.152], [0.817, 1.05, 19.121], [-0.048, 5.298, 19.19], [1.662, 7.71, 19.151], [-4.338, 4.692, 19.149], [2.531, 3.472, 19.178], [4.242, 5.895, 19.157], [-1.759, 2.875, 19.142]]}, "structure_relaxed_in_r2scan": {"lattice_angstrom": [[7.738, 5.472, 0.0], [-7.738, 5.472, 0.0], [-3.978, 0.4, 38.514]], "species": ["V", "V", "V", "V", "V", "V", "V", "V", "V", "V", "V", "V", "V", "V", "V", "V", "V", "V", "V", "V", "V", "V", "V", "V", "V", "V", "V", "P", "P", "P", "P", "P", "P", "Al", "Al", "Al", "Al", "Al", "P", "Al", "Al", "P", "P", "P", "P", "P", "P", "Al", "P", "Al", "Al", "Al", "Al", "Al", "Al", "Al", "P", "P", "P", "P", "Al", "P", "Al", "P", "Al", "P", "Al", "P", "Al", "P", "Al", "P", "Al", "P", "Al", "P", "Al", "P", "Al", "P", "Al", "P", "Al", "P", "Al", "P", "Al", "P", "Al", "P", "Al", "P", "Al", "P", "Al", "P", "Al", "P", "Al", "P", "Al", "P", "Al", "P", "Al", "P", "Al", "P", "Al", "P", "Al", "P", "Al", "P", "Al", "P", "P", "P", "P", "P", "Al", "Al", "Al", "Al", "Al", "Al", "Al", "Al", "P", "P", "P", "P", "P", "P", "P", "P", "V", "V", "V", "V", "V", "V", "V", "V", "V", "V", "V", "V", "V", "V", "V", "V", "V", "V", "V", "V", "V", "V", "V", "V", "V", "V", "V", "V", "V", "V", "V", "V", "V", "V", "V", "V", "V", "V", "V", "V", "V", "V", "V", "V", "V", "V", "V", "V", "V", "V", "V", "V", "V", "V"], "cartesian_positions_angstrom": [[-5.124, 5.799, -18.048], [-2.509, 3.943, -18.045], [0.053, 2.144, -18.008], [-0.783, 6.422, -18.0], [-3.386, 8.237, -17.995], [0.935, 8.832, -17.966], [6.081, 5.197, -17.963], [3.494, 7.021, -17.947], [1.774, 4.585, -17.946], [-2.947, 6.116, -16.681], [2.211, 2.458, -16.564], [-1.246, 8.532, -16.55], [-2.107, 1.821, -16.546], [-4.652, 3.64, -16.544], [-7.269, 5.458, -16.53], [-0.34, 4.303, -16.546], [3.912, 4.88, -16.544], [1.374, 6.719, -16.478], [-2.444, 3.95, -15.332], [-5.106, 5.865, -15.303], [0.032, 2.115, -15.257], [0.968, 8.785, -15.132], [-0.814, 6.496, -15.088], [1.894, 4.571, -15.074], [6.008, 5.227, -15.069], [-3.422, 8.191, -14.99], [3.552, 6.986, -14.98], [-2.956, 5.953, -14.202], [-1.194, 8.64, -14.062], [2.009, 2.323, -13.952], [-1.988, 1.981, -13.918], [3.952, 4.855, -13.952], [1.35, 6.688, -13.886], [-0.334, 4.329, -13.734], [-4.516, 4.006, -13.721], [-7.149, 5.416, -13.638], [-1.8, 8.519, -11.675], [1.774, 8.022, -11.622], [3.908, 4.239, -11.649], [1.992, 2.848, -11.6], [-1.99, 2.575, -11.553], [0.18, 9.787, -11.5], [-0.085, 3.968, -11.461], [-3.973, 3.819, -11.462], [-1.945, 6.894, -9.868], [-5.738, 6.897, -9.698], [1.867, 6.75, -9.653], [-3.876, 5.466, -9.744], [5.823, 6.764, -9.599], [3.863, 5.48, -9.644], [-0.082, 5.454, -9.649], [0.089, 10.998, -9.534], [-1.939, 8.189, -7.818], [1.947, 8.201, -7.758], [-1.947, 2.735, -7.725], [1.947, 2.76, -7.738], [-3.863, 4.124, -7.77], [3.879, 4.1, -7.73], [-0.021, 4.095, -7.719], [0.011, 9.547, -7.696], [-3.868, 5.47, -5.813], [1.945, 6.84, -5.813], [-0.002, -0.001, -5.788], [-1.936, 6.849, -5.842], [-0.002, 5.478, -5.801], [-1.936, 1.366, -5.796], [3.876, 5.469, -5.797], [1.932, 1.369, -5.814], [-1.935, 8.208, -3.869], [-3.869, 4.104, -3.869], [1.935, 2.736, -3.869], [0.0, 9.576, -3.869], [1.935, 8.208, -3.869], [0.0, 4.104, -3.869], [-1.935, 2.736, -3.869], [3.869, 4.104, -3.869], [-7.738, 5.472, -1.935], [-1.935, 6.84, -1.935], [3.869, 5.472, -1.935], [1.935, 1.368, -1.935], [-3.869, 5.472, -1.935], [1.935, 6.84, -1.935], [0.0, 5.472, -1.935], [-1.935, 1.368, -1.935], [1.935, 2.736, 0.0], [0.0, 9.576, 0.0], [-1.935, 2.736, 0.0], [3.869, 4.104, 0.0], [-1.935, 8.208, 0.0], [-3.869, 4.104, 0.0], [1.935, 8.208, 0.0], [0.0, 4.104, 0.0], [3.869, 5.472, 1.935], [1.935, 1.368, 1.935], [0.0, 5.472, 1.935], [-1.935, 1.368, 1.935], [-7.738, 5.472, 1.935], [-1.935, 6.84, 1.935], [-3.869, 5.472, 1.935], [1.935, 6.84, 1.935], [-1.935, 2.736, 3.869], [3.869, 4.104, 3.869], [1.935, 8.208, 3.869], [0.0, 4.104, 3.869], [1.935, 2.736, 3.869], [0.0, 9.576, 3.869], [-1.935, 8.208, 3.869], [-3.869, 4.104, 3.869], [0.024, 5.45, 5.883], [-1.921, 1.436, 5.853], [-3.875, 5.426, 5.804], [1.917, 6.89, 5.841], [3.878, 5.55, 5.744], [-5.836, 6.789, 5.778], [-0.048, -0.037, 5.806], [-1.95, 6.826, 5.905], [3.842, 4.179, 7.65], [-0.016, 9.507, 7.768], [-3.792, 4.083, 7.765], [0.15, 4.119, 7.913], [-1.778, 2.67, 7.987], [2.009, 8.137, 7.947], [-2.035, 8.23, 7.866], [2.09, 2.614, 7.769], [2.708, 5.715, 9.094], [-4.288, 6.091, 9.002], [6.98, 5.865, 9.136], [0.078, 5.051, 10.182], [1.659, 7.672, 10.686], [-2.519, 7.134, 10.444], [-1.678, 2.976, 10.783], [2.409, 3.51, 10.762], [4.321, 5.959, 10.816], [0.834, 1.011, 10.834], [-0.933, 9.575, 10.924], [-4.386, 4.65, 10.932], [-0.451, 7.402, 11.673], [2.134, 5.612, 11.784], [4.625, 3.756, 11.698], [-4.735, 6.843, 11.715], [3.844, 8.048, 11.782], [-2.206, 5.052, 11.77], [6.388, 6.238, 11.87], [1.224, 9.825, 11.846], [0.409, 3.077, 11.914], [-0.056, 5.302, 13.149], [1.65, 7.715, 13.277], [-2.63, 7.114, 13.16], [4.228, 5.908, 13.309], [2.549, 3.453, 13.269], [-1.777, 2.88, 13.319], [-0.929, 9.51, 13.346], [0.806, 1.007, 13.344], [-4.347, 4.684, 13.345], [-0.498, 7.371, 14.657], [2.083, 5.584, 14.675], [4.657, 3.728, 14.683], [-2.194, 4.997, 14.681], [3.819, 8.01, 14.73], [1.226, 9.828, 14.754], [-4.77, 6.801, 14.7], [6.375, 6.191, 14.759], [0.379, 3.152, 14.727], [4.241, 5.882, 16.177], [-1.784, 2.854, 16.184], [-0.064, 5.293, 16.146], [-0.929, 9.515, 16.169], [0.802, 1.014, 16.205], [2.539, 3.451, 16.147], [1.659, 7.686, 16.157], [-4.354, 4.661, 16.18], [-2.64, 7.09, 16.13], [4.676, 3.738, 17.62], [6.381, 6.198, 17.627], [0.385, 3.178, 17.589], [-0.5, 7.392, 17.612], [1.229, 9.829, 17.624], [-4.77, 6.806, 17.604], [2.092, 5.582, 17.612], [3.822, 8.009, 17.642], [-2.207, 4.991, 17.608], [-2.628, 7.1, 19.089], [-0.93, 9.5, 19.046], [0.818, 1.062, 19.028], [-0.057, 5.294, 19.094], [1.656, 7.699, 19.054], [-4.331, 4.69, 19.045], [2.529, 3.463, 19.07], [4.236, 5.877, 19.05], [-1.761, 2.877, 19.048]]}}, {"contact_face": "(110)", "contact_strains_percent": [5.4, -1.7], "area_angstrom2": 84.7, "formula": "Al49P55V90", "electron_barrier_eV": 0.46, "hole_barrier_eV": 1.8, "interface_energy_J_per_m2": 0.44, "rough_electron_barriers_at_the_semiconductors_upper_and_lower_faces_from_the_field_in_its_middle_eV": [0.21, 0.71], "depth_of_the_deepest_atom_whose_bonding_differs_from_the_bulks_angstrom": 3.8, "k_mesh": [4, 2, 1], "largest_force_eV_per_angstrom": 0.084, "relaxation_settled": true, "thickest_mixed_layer_angstrom": 2.7, "contact_atoms": 90, "contact_atoms_over_3.6_angstrom_from_the_semiconductors": 49, "structure_from_the_learned_potential": {"lattice_angstrom": [[3.869, 5.472, 0.0], [-11.608, 5.472, 0.0], [3.59, -2.28, 38.218]], "species": ["V", "V", "V", "V", "V", "V", "V", "V", "V", "V", "V", "V", "V", "P", "V", "V", "V", "V", "V", "V", "V", "V", "V", "V", "V", "V", "P", "P", "P", "P", "V", "P", "P", "Al", "Al", "Al", "Al", "Al", "Al", "Al", "Al", "P", "Al", "P", "P", "P", "Al", "P", "Al", "P", "Al", "P", "Al", "P", "Al", "P", "Al", "P", "Al", "P", "Al", "P", "Al", "P", "Al", "P", "Al", "P", "Al", "P", "Al", "P", "Al", "P", "Al", "P", "Al", "P", "Al", "P", "Al", "P", "Al", "P", "Al", "P", "Al", "P", "Al", "P", "Al", "P", "Al", "P", "Al", "P", "Al", "P", "Al", "P", "Al", "P", "P", "P", "P", "P", "Al", "Al", "Al", "Al", "Al", "Al", "Al", "P", "Al", "P", "P", "P", "P", "V", "Al", "P", "P", "Al", "V", "P", "Al", "Al", "V", "V", "V", "V", "V", "V", "V", "V", "V", "V", "P", "P", "P", "P", "V", "V", "V", "V", "V", "V", "V", "V", "V", "V", "V", "V", "V", "V", "V", "V", "V", "V", "V", "V", "V", "V", "V", "V", "V", "V", "V", "V", "V", "V", "V", "V", "V", "V", "V", "V", "V", "V", "V", "V", "V", "V", "V", "V", "V", "V", "V", "V", "V", "V", "V", "V"], "cartesian_positions_angstrom": [[-0.666, 5.546, -14.254], [-7.988, 6.783, -14.053], [-7.395, 9.368, -14.035], [2.168, 5.987, -14.097], [-5.343, 7.115, -14.029], [-6.003, 4.571, -14.041], [-4.733, 9.709, -14.007], [-3.924, 2.433, -14.054], [-1.283, 2.888, -14.044], [-10.64, 6.458, -13.955], [-3.356, 4.912, -13.959], [-2.748, 7.467, -13.964], [1.386, 3.664, -13.776], [-0.549, 4.331, -12.296], [-8.888, 7.77, -12.059], [-6.252, 8.29, -12.048], [-8.228, 10.35, -11.994], [-4.992, 3.364, -12.01], [-7.076, 5.755, -11.964], [-4.403, 5.899, -11.972], [-9.658, 5.322, -11.876], [0.963, 6.265, -11.999], [-3.653, 8.501, -11.838], [-0.073, 2.0, -11.847], [-1.888, 6.176, -11.736], [-2.511, 3.273, -11.639], [1.387, 3.923, -11.127], [-6.021, 4.553, -10.317], [-0.384, 7.418, -10.332], [-8.848, 6.718, -9.899], [-7.466, 8.647, -9.964], [-1.484, 1.716, -9.902], [-3.22, 7.066, -9.916], [-5.629, 6.929, -9.899], [-4.708, 9.686, -9.79], [-3.588, 4.648, -9.788], [-11.095, 5.818, -9.655], [0.678, 5.516, -9.45], [-2.052, 8.124, -7.903], [-9.618, 8.144, -7.898], [-1.892, 2.78, -7.756], [-7.782, 9.737, -7.776], [-5.911, 8.24, -7.586], [0.074, 4.122, -7.708], [-7.817, 4.031, -7.568], [-3.898, 3.973, -7.594], [-7.775, 5.487, -5.76], [-5.836, 6.787, -5.759], [-3.859, 5.474, -5.782], [-1.932, 6.826, -5.872], [0.024, 0.049, -5.764], [-9.653, 6.89, -5.866], [0.024, 5.498, -5.772], [-1.898, 1.383, -5.829], [-5.804, 8.208, -3.869], [-7.738, 4.104, -3.869], [-5.804, 2.736, -3.869], [-3.869, 4.104, -3.869], [1.935, 2.736, -3.869], [-7.738, 9.576, -3.869], [-1.935, 2.736, -3.869], [0.0, 4.104, -3.869], [-7.738, 5.472, -1.935], [-5.804, 6.84, -1.935], [-3.869, 5.472, -1.935], [-1.935, 6.84, -1.935], [0.0, 0.0, -1.935], [-9.673, 6.84, -1.935], [0.0, 5.472, -1.935], [-1.935, 1.368, -1.935], [-5.804, 8.208, 0.0], [-7.738, 4.104, 0.0], [-5.804, 2.736, 0.0], [-3.869, 4.104, 0.0], [1.935, 2.736, 0.0], [-7.738, 9.576, 0.0], [-1.935, 2.736, 0.0], [0.0, 4.104, 0.0], [-7.738, 5.472, 1.935], [-5.804, 6.84, 1.935], [-3.869, 5.472, 1.935], [-1.935, 6.84, 1.935], [0.0, 0.0, 1.935], [-9.673, 6.84, 1.935], [0.0, 5.472, 1.935], [-1.935, 1.368, 1.935], [-5.804, 8.208, 3.869], [-7.738, 4.104, 3.869], [-5.804, 2.736, 3.869], [-3.869, 4.104, 3.869], [1.935, 2.736, 3.869], [-7.738, 9.576, 3.869], [-1.935, 2.736, 3.869], [0.0, 4.104, 3.869], [-7.739, 5.463, 5.798], [-5.818, 6.842, 5.802], [-3.89, 5.467, 5.771], [-1.939, 6.802, 5.8], [-0.009, 0.008, 5.8], [-9.668, 6.834, 5.831], [0.012, 5.459, 5.799], [-1.937, 1.373, 5.819], [-3.903, 4.068, 7.687], [-7.739, 4.064, 7.738], [0.033, 4.089, 7.757], [-7.769, 9.621, 7.781], [-5.855, 8.248, 7.69], [-1.922, 2.776, 7.718], [-1.95, 8.168, 7.705], [-9.646, 8.201, 7.761], [-3.994, 5.556, 9.484], [0.06, 5.517, 9.628], [-7.706, 5.379, 9.686], [-5.887, 6.919, 9.62], [-7.732, 10.944, 9.738], [-9.648, 6.793, 9.71], [-1.979, 6.82, 9.691], [-1.949, 1.491, 9.697], [-4.225, 4.522, 11.551], [-1.958, 5.171, 11.579], [-5.802, 8.198, 11.608], [-7.818, 9.59, 11.825], [-7.65, 4.227, 11.814], [-8.789, 7.259, 11.839], [2.277, 5.959, 11.847], [0.303, 4.592, 11.851], [-2.737, 2.71, 11.896], [-2.312, 7.597, 11.964], [0.107, 2.269, 12.512], [-5.671, 3.983, 13.447], [-3.28, 5.724, 13.527], [-0.119, 6.436, 13.501], [1.923, 4.184, 13.555], [-7.033, 10.764, 13.788], [-7.96, 5.551, 13.79], [-7.276, 8.054, 13.785], [-1.09, 3.897, 13.74], [-4.58, 8.419, 13.826], [-9.662, 7.344, 14.026], [-5.598, 6.205, 14.13], [-1.401, 1.148, 14.118], [-3.498, 3.413, 14.261], [0.215, 2.659, 15.577], [-1.262, 7.568, 15.667], [0.753, 5.271, 15.679], [-1.922, 4.962, 15.751], [-5.84, 9.395, 15.873], [-7.049, 4.336, 15.857], [-3.851, 7.189, 15.856], [-8.642, 8.778, 15.864], [-4.543, 4.694, 15.95], [-2.453, 2.303, 15.941], [-9.146, 6.288, 16.021], [-0.379, 0.167, 16.004], [-6.494, 6.96, 16.124], [-2.833, 6.05, 17.86], [-6.065, 3.124, 17.874], [-4.831, 8.23, 18.007], [-5.482, 5.698, 18.034], [-8.128, 5.252, 18.046], [-6.971, 10.228, 18.019], [1.81, 4.263, 17.866], [-7.623, 7.783, 18.057], [-10.352, 7.26, 17.944], [-1.426, 1.305, 17.954], [-0.235, 6.399, 17.83], [-0.83, 3.844, 17.834], [-3.468, 3.481, 17.951], [-3.828, 7.102, 20.059], [-7.096, 4.167, 20.073], [-5.926, 9.206, 20.062], [-6.515, 6.694, 20.106], [-9.253, 6.244, 20.075], [-0.368, 0.313, 20.016], [0.792, 5.324, 19.981], [-8.688, 8.742, 20.021], [0.217, 2.818, 19.99], [-2.449, 2.394, 19.986], [-1.212, 7.478, 19.993], [-1.816, 4.941, 19.98], [-4.454, 4.556, 20.04], [-4.865, 8.153, 22.139], [-8.146, 5.203, 22.159], [-7.032, 10.209, 22.082], [-7.572, 7.689, 22.108], [-10.321, 7.248, 22.125], [-1.401, 1.316, 22.09], [-0.19, 6.378, 22.104], [1.82, 4.301, 22.043], [-0.808, 3.828, 22.106], [-3.447, 3.453, 22.108], [-6.072, 3.08, 22.133], [-2.801, 6.012, 22.117], [-5.49, 5.639, 22.177]]}, "structure_relaxed_in_r2scan": {"lattice_angstrom": [[3.869, 5.472, 0.0], [-11.608, 5.472, 0.0], [3.807, -2.353, 37.966]], "species": ["V", "V", "V", "V", "V", "V", "V", "V", "V", "V", "V", "V", "V", "P", "V", "V", "V", "V", "V", "V", "V", "V", "V", "V", "V", "V", "P", "P", "P", "P", "V", "P", "P", "Al", "Al", "Al", "Al", "Al", "Al", "Al", "Al", "P", "Al", "P", "P", "P", "Al", "P", "Al", "P", "Al", "P", "Al", "P", "Al", "P", "Al", "P", "Al", "P", "Al", "P", "Al", "P", "Al", "P", "Al", "P", "Al", "P", "Al", "P", "Al", "P", "Al", "P", "Al", "P", "Al", "P", "Al", "P", "Al", "P", "Al", "P", "Al", "P", "Al", "P", "Al", "P", "Al", "P", "Al", "P", "Al", "P", "Al", "P", "Al", "P", "P", "P", "P", "P", "Al", "Al", "Al", "Al", "Al", "Al", "Al", "P", "Al", "P", "P", "P", "P", "V", "Al", "P", "P", "Al", "V", "P", "Al", "Al", "V", "V", "V", "V", "V", "V", "V", "V", "V", "V", "P", "P", "P", "P", "V", "V", "V", "V", "V", "V", "V", "V", "V", "V", "V", "V", "V", "V", "V", "V", "V", "V", "V", "V", "V", "V", "V", "V", "V", "V", "V", "V", "V", "V", "V", "V", "V", "V", "V", "V", "V", "V", "V", "V", "V", "V", "V", "V", "V", "V", "V", "V", "V", "V", "V", "V"], "cartesian_positions_angstrom": [[-0.81, 5.48, -14.08], [-8.044, 6.704, -14.061], [-7.479, 9.308, -14.028], [2.032, 6.016, -14.016], [-5.448, 7.075, -13.999], [-6.112, 4.541, -13.995], [-4.834, 9.662, -14.011], [-4.055, 2.425, -13.986], [-1.387, 2.912, -13.953], [-10.761, 6.44, -13.937], [-3.504, 4.918, -13.911], [-2.841, 7.45, -13.927], [1.286, 3.649, -13.693], [-0.483, 4.246, -12.124], [-8.97, 7.627, -12.186], [-6.322, 8.169, -12.022], [-8.273, 10.249, -12.095], [-5.036, 3.28, -11.928], [-7.14, 5.698, -11.829], [-4.466, 5.813, -11.903], [-9.69, 5.184, -11.938], [0.942, 6.182, -11.85], [-3.73, 8.406, -11.899], [-0.151, 1.908, -11.853], [-1.915, 6.095, -11.702], [-2.554, 3.329, -11.656], [1.571, 3.762, -10.886], [-5.989, 4.486, -10.2], [-0.483, 7.397, -10.187], [-8.909, 6.549, -9.992], [-7.672, 8.53, -9.96], [-1.59, 1.67, -9.888], [-3.271, 7.093, -9.96], [-5.703, 6.856, -9.818], [-4.694, 9.578, -9.814], [-3.476, 4.7, -9.737], [-11.211, 5.708, -9.762], [0.507, 5.384, -9.466], [-1.966, 8.219, -7.988], [-9.588, 8.208, -7.932], [-1.899, 2.743, -7.75], [-7.717, 9.719, -7.761], [-5.916, 8.184, -7.555], [0.065, 4.081, -7.632], [-7.84, 3.989, -7.577], [-3.839, 4.022, -7.554], [-7.799, 5.47, -5.784], [-5.843, 6.756, -5.718], [-3.818, 5.52, -5.768], [-1.909, 6.892, -5.896], [0.035, 0.052, -5.777], [-9.652, 6.91, -5.88], [0.006, 5.517, -5.757], [-1.9, 1.369, -5.809], [-5.804, 8.208, -3.869], [-7.738, 4.104, -3.869], [-5.804, 2.736, -3.869], [-3.869, 4.104, -3.869], [1.935, 2.736, -3.869], [-7.738, 9.576, -3.869], [-1.935, 2.736, -3.869], [0.0, 4.104, -3.869], [-7.738, 5.472, -1.935], [-5.804, 6.84, -1.935], [-3.869, 5.472, -1.935], [-1.935, 6.84, -1.935], [0.0, 0.0, -1.935], [-9.673, 6.84, -1.935], [0.0, 5.472, -1.935], [-1.935, 1.368, -1.935], [-5.804, 8.208, 0.0], [-7.738, 4.104, 0.0], [-5.804, 2.736, 0.0], [-3.869, 4.104, 0.0], [1.935, 2.736, 0.0], [-7.738, 9.576, 0.0], [-1.935, 2.736, 0.0], [0.0, 4.104, 0.0], [-7.738, 5.472, 1.935], [-5.804, 6.84, 1.935], [-3.869, 5.472, 1.935], [-1.935, 6.84, 1.935], [0.0, 0.0, 1.935], [-9.673, 6.84, 1.935], [0.0, 5.472, 1.935], [-1.935, 1.368, 1.935], [-5.804, 8.208, 3.869], [-7.738, 4.104, 3.869], [-5.804, 2.736, 3.869], [-3.869, 4.104, 3.869], [1.935, 2.736, 3.869], [-7.738, 9.576, 3.869], [-1.935, 2.736, 3.869], [0.0, 4.104, 3.869], [-7.738, 5.46, 5.817], [-5.818, 6.849, 5.807], [-3.886, 5.474, 5.779], [-1.928, 6.805, 5.795], [-0.002, 0.012, 5.818], [-9.662, 6.846, 5.829], [0.027, 5.462, 5.813], [-1.928, 1.388, 5.823], [-3.89, 4.073, 7.681], [-7.728, 4.051, 7.746], [0.053, 4.1, 7.768], [-7.754, 9.645, 7.802], [-5.854, 8.247, 7.716], [-1.905, 2.78, 7.745], [-1.934, 8.163, 7.715], [-9.621, 8.204, 7.776], [-3.995, 5.54, 9.497], [0.08, 5.515, 9.661], [-7.699, 5.332, 9.728], [-5.892, 6.891, 9.629], [-7.711, 10.969, 9.797], [-9.601, 6.769, 9.686], [-1.954, 6.811, 9.685], [-1.939, 1.537, 9.73], [-4.256, 4.509, 11.567], [-1.993, 5.122, 11.528], [-5.839, 8.144, 11.628], [-7.81, 9.598, 11.874], [-7.7, 4.187, 11.859], [-8.856, 7.268, 11.847], [2.266, 5.948, 11.834], [0.275, 4.627, 11.938], [-2.781, 2.69, 11.947], [-2.391, 7.57, 11.969], [0.066, 2.286, 12.559], [-5.66, 3.967, 13.432], [-3.257, 5.666, 13.521], [-0.122, 6.405, 13.595], [1.926, 4.157, 13.564], [-7.046, 10.781, 13.819], [-8.001, 5.543, 13.811], [-7.324, 8.034, 13.792], [-1.094, 3.892, 13.785], [-4.679, 8.41, 13.881], [-9.686, 7.342, 14.065], [-5.615, 6.18, 14.122], [-1.418, 1.126, 14.136], [-3.52, 3.366, 14.261], [0.183, 2.687, 15.626], [-1.27, 7.565, 15.678], [0.743, 5.288, 15.704], [-1.921, 4.957, 15.752], [-5.86, 9.391, 15.876], [-7.053, 4.359, 15.847], [-3.854, 7.199, 15.83], [-8.66, 8.784, 15.888], [-4.536, 4.712, 15.94], [-2.455, 2.32, 15.973], [-9.169, 6.312, 16.074], [-0.411, 0.17, 16.042], [-6.489, 6.949, 16.113], [-2.846, 6.07, 17.82], [-6.048, 3.148, 17.822], [-4.82, 8.262, 17.95], [-5.463, 5.723, 17.977], [-8.114, 5.275, 18.025], [-6.994, 10.249, 17.98], [1.769, 4.293, 17.863], [-7.618, 7.804, 18.037], [-10.385, 7.279, 17.945], [-1.465, 1.325, 17.958], [-0.272, 6.417, 17.81], [-0.868, 3.866, 17.815], [-3.479, 3.503, 17.924], [-3.836, 7.143, 19.936], [-7.09, 4.194, 19.97], [-5.937, 9.218, 19.968], [-6.502, 6.722, 20.034], [-9.242, 6.245, 20.012], [-0.392, 0.317, 19.978], [0.77, 5.33, 19.92], [-8.701, 8.744, 19.957], [0.202, 2.841, 19.93], [-2.467, 2.401, 19.893], [-1.248, 7.502, 19.877], [-1.842, 4.962, 19.88], [-4.451, 4.593, 19.916], [-4.817, 8.138, 21.977], [-8.092, 5.172, 22.012], [-6.986, 10.185, 21.969], [-7.53, 7.663, 21.993], [-10.281, 7.208, 22.01], [-1.366, 1.289, 21.959], [-0.164, 6.365, 21.967], [1.877, 4.26, 21.942], [-0.787, 3.823, 21.972], [-3.422, 3.429, 21.936], [-6.03, 3.074, 21.952], [-2.807, 5.992, 21.95], [-5.454, 5.625, 22.019]]}}], "notes_on_the_results": {"notes": ["in cells 1, 2, 3 and 4 the two interfaces together are rich in the semiconductor's anions, as the search could choose among a face's endings and add atoms; a real contact with fewer to draw on could have another barrier", "in 3 of its 4 cells the two crystals have mixed, so the interface isn't abrupt: the barrier there is that of the mixed layer found, and not of the contact's own crystal and face, and the interface energy includes the heat of that reaction, as far as this thin cell and short search let it go", "the search could add or remove atoms at the chemical potentials given, as if from a reservoir, and the interface energy includes what that gained; had the two crystals been their only source, with pure elements left over, the same cells would give 0.78 J/m², or less if those elements reacted in turn"]}, "run_times": ["structure search with the learned potential PET-MAD, 7 runs (93 to 246 atoms): 575 to 1,109 s each on 16 vCPUs (AMD EPYC, Intel Xeon).", "r²SCAN relaxation in our DFT code, 4 runs (93 to 194 atoms): 66 to 884 s each on 16 vCPUs (AMD EPYC).", "r²SCAN single point in our DFT code (93 atoms): 854 s on 16 vCPUs (Intel Xeon).", "r²SCAN single point in our DFT code, 3 runs (185 to 194 atoms): 170 to 269 s each on 16 vCPUs (AMD EPYC, Intel Xeon)."]}